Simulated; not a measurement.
{"formula": "SeO2", "space_group": "P2_12_12_1", "property": "lattice thermal conductivity", "of": {"temperature_K": 300}, "method": {"name": "the phonons' Boltzmann equation with three-phonon, four-phonon and isotope scattering, and wave-like tunnelling between branches, on forces from r²SCAN+rVV10", "program": "The DFT code, phono3py 4.13 and FourPhonon 1.3, with our own scripts for the force constants", "known_error": "In our test of r²SCAN+rVV10 near 300 K on 14 crystals of layers or chains, and none of molecules, it was typically a factor of 1.4 from the measured value, and mostly too high."}, "notes": ["The conductivity is a mean over directions, for the perfect lattice as it is at 0 K, whether or not that survives to this temperature.", "The force constants were fitted to the forces in 118 randomly displaced supercells, with Born charges found by perturbation theory with r²SCAN.", "Across weak bonds the value is the least sure: in three layered crystals, other random supercells moved it by 11 to 24%, and the ratio of the best direction to the worst by up to 37%.", "The strongest bonds set the cubic forces' share, which says little of a loosely held atom.", "The carriers' medians are weighted by the heat that each mode carries, and that of the free path needn't be the product of the other two. These medians follow whichever modes still carry the heat, so more scattering can raise them.", "The carriers' speed along a direction is only its part that way, and the figures that name no direction are of the mean.", "Branches are counted from the lowest at each wavevector.", "The phonons' mesh has 693 wavevectors, and a listed mode's share of the heat is that of all its equivalent wavevectors together. The modes nearest Γ also stand for the longer waves that the mesh misses, so their shares, and those of the lowest frequencies, depend on the mesh. The four-phonon rates are sampled at random, so the lifetime and share of a mode that is scattered mostly that way can be far off.", "Tunnelling between branches is in the conductivity, and is left out of the shares of the heat and of the medians.", "An element's sites are numbered in the order in which the structure lists them.", "Wavevectors q are in the reciprocal axes of the conventional cell.", "The remaining notes are on the crystal's structure and ground state.", "The gap in r²SCAN+rVV10 is typically 20 to 30% too narrow, by our tests."], "caution": "The crystal's structure or ground state is in some doubt; see the notes after the results.", "values": {"conductivity_W_per_m_K": 2.0, "conductivity_by_axis_W_per_m_K": {"a": 3.0, "b": 1.3, "c": 1.8}, "isotopically_pure_conductivity_W_per_m_K": 2.0, "conductivity_in_100_nm_grains_W_per_m_K": 1.7, "conductivity_by_axis_within_one_100_nm_grain_W_per_m_K": {"a": 2.5, "b": 1.1, "c": 1.6}, "frequency_below_which_heat_is_carried_in_100_nm_grains_cm-1": {"50%": 54, "90%": 487}, "percent_of_heat_by_the_lowest_three_branches_in_100_nm_grains": 63, "lattice_thermal_diffusivity_mm2_per_s": 0.92, "isochoric_heat_capacity_MJ_per_m3_K": 2.21, "heat_carriers": {"median_free_path_nm": 11, "median_speed_km_per_s": 2.3, "median_lifetime_ps": 4.6, "percent_of_heat_capacity_that_carries_half_the_heat": 1.7}, "heat_carriers_along_the_best_direction": {"median_speed_km_per_s": 2.3, "median_lifetime_ps": 4.1, "percent_of_heat_capacity_that_carries_half_the_heat": 1.3}, "heat_carriers_along_the_worst_direction": {"median_speed_km_per_s": 1.7, "median_lifetime_ps": 7.7, "percent_of_heat_capacity_that_carries_half_the_heat": 0.4}, "frequency_below_which_heat_is_carried_cm-1": {"50%": 49, "90%": 349}, "percent_of_heat_by_frequency_cm-1": {"0 to 100": 83, "100 to 200": 3, "200 to 300": 2, "300 to 400": 3, "400 to 500": 1, "500 to 600": 4, "over 600": 4}, "percent_of_heat_by_branch": {"1": 21, "2": 25, "3": 23, "4": 8, "5": 5, "6": 2, "7 to 36": 16}, "modes_that_carry_the_most_heat": [{"branch": 3, "at": "q = (1/11, 0, 0)", "equivalent_wavevectors": 2, "frequency_cm-1": 31, "speed_km_per_s": 4.1, "lifetime_ps": 28, "percent_of_heat": 3.4}, {"branch": 3, "at": "q = (1/11, 1/9, 0)", "equivalent_wavevectors": 4, "frequency_cm-1": 34, "speed_km_per_s": 3.7, "lifetime_ps": 15, "percent_of_heat": 2.6}, {"branch": 2, "at": "q = (1/11, 1/9, 1/7)", "equivalent_wavevectors": 8, "frequency_cm-1": 34, "speed_km_per_s": 2.9, "lifetime_ps": 13, "percent_of_heat": 2.4}, {"branch": 3, "at": "q = (0, 1/9, 0)", "equivalent_wavevectors": 2, "frequency_cm-1": 21, "speed_km_per_s": 2.7, "lifetime_ps": 36, "percent_of_heat": 2.2}, {"branch": 3, "at": "q = (1/11, 0, 1/7)", "equivalent_wavevectors": 4, "frequency_cm-1": 33, "speed_km_per_s": 3.8, "lifetime_ps": 11, "percent_of_heat": 2.0}, {"branch": 2, "at": "q = (1/11, 0, 1/7)", "equivalent_wavevectors": 4, "frequency_cm-1": 26, "speed_km_per_s": 3.2, "lifetime_ps": 15, "percent_of_heat": 1.8}, {"branch": 1, "at": "q = (1/11, 1/9, 1/7)", "equivalent_wavevectors": 8, "frequency_cm-1": 21, "speed_km_per_s": 1.9, "lifetime_ps": 17, "percent_of_heat": 1.4}, {"branch": 2, "at": "q = (1/11, 1/9, 2/7)", "equivalent_wavevectors": 8, "frequency_cm-1": 39, "speed_km_per_s": 3.1, "lifetime_ps": 7.7, "percent_of_heat": 1.4}], "heat_capacity_weighted_anharmonic_linewidth_percent_of_frequency": 3.9, "cubic_forces_at_classical_thermal_displacements_percent_of_harmonic": 15, "four_phonon_percent_of_heat_carrying_phonons_scattering": 16, "tunnelling_percent_of_conductivity": 10}, "structure": {"cell": {"a": 4.285, "b": 4.993, "c": 8.026}, "sites": [["Se", "4a", 0.1718, 0.0676, 0.4024], ["O", "4a", 0.1959, 0.1971, 0.2174], ["O", "4a", 0.2203, 0.6386, 0.0334]], "relaxed_in": "r²SCAN+rVV10", "starting_structure": "a calculated one from the Alexandria database"}, "ground_state": {"method": "r²SCAN+rVV10", "program": "dft", "energy_above_hull_meV_per_atom": 20, "magnetic_order": "none"}, "notes_on_the_results": {"notes": ["The conductivity would be 21% higher without four-phonon scattering, and unchanged in the relaxation-time approximation.", "Our own correction for the longest sound waves, which phono3py's mesh samples poorly, gives 10% of the conductivity.", "The grains' walls are taken to scatter every phonon. The conductivity in grains includes 0.21 W/(m K) of tunnelling, which was calculated again with the walls' scattering added to the modes' widths. The values by axis within one grain include tunnelling.", "Tunnelling isn't calculated again for the mean values without four-phonon scattering and with one isotope of each element, but is held at 0.21 W/(m K).", "By the fitted force constants, the lowest optical mode at Γ is 48 cm⁻¹, moving the atoms mostly along a, with 79% of its kinetic energy on Se and 21% on O (17% on O2); and the lowest mode of the waves that double the cell, at q = (0, 0, 1/2), is 33 cm⁻¹, moving the atoms mostly along a, with 75% of its kinetic energy on Se and 25% on O (16% on O2). Under 40 cm⁻¹ the fit can be off by tens of cm⁻¹, and can hide a weak instability. A mode can be low because its atoms are heavy, so these shares needn't show which atom is held most loosely.", "A separate calculation of its harmonic spectrum, by frozen waves, found no imaginary mode at its own wavevectors.", "The remaining notes are on the crystal's structure and ground state.", "The crystal lies 20 meV per atom above another structure of this formula, a measured one (COD 9008418) in space group P4_2/mbc."]}, "run_times": {"this_property": ["Drawing of randomly displaced supercells: 1 s on 4 vCPUs (AMD EPYC).", "r²SCAN+rVV10 single point, 40 runs: from 15 s (36 atoms, 6 k-points) to 25 s (60 atoms, 3 k-points) on 4 vCPUs (AMD EPYC), summing to 12 min.", "r²SCAN+rVV10 single point, 82 runs: from 4 s (36 atoms, 12 k-points) to 15 s (60 atoms, 2×2×2 k-mesh) on 16 vCPUs, summing to 13 min.", "r²SCAN DFPT permittivity and Born charges with their ground state (12 atoms, 72 k-points, further k-points of its own for the field's response): 11 s on 16 vCPUs (AMD EPYC).", "phono3py and FourPhonon, phonon Boltzmann transport with three-phonon scattering and randomly sampled four-phonon processes, after a fit of force constants to given forces (12 atoms, 693 three-phonon q-points): 3.2 min on 16 vCPUs (Intel Xeon).", "Together these used 5.3 vCPU-hours."]}}